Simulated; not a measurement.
{"material": "amorphous Sn₇Te₆₂S₃₁", "family": "selector and phase-change alloys", "design": {"base": "Te", "second": "Sn", "second_percent": 7, "third": "S", "third_percent": 31, "fourth": null, "fourth_percent": 0}, "nominal_atomic_percent": {"S": 31.0, "Sn": 7.0, "Te": 62.0}, "method": "One cell of this glass, which learned potentials quenched from the melt and DFT then relaxed. One cell's values scatter about the glass's. The melts were cooled under a load, which was chosen to bring six trial glasses near their measured densities. So fast a quench leaves more disorder than a real glass has, and the composition may really crystallise or unmix. VASP then calculated the cells in r²SCAN+rVV10 at one k-point, without spin. A cell counts as relaxed if no force is over 0.15 eV/Å. A learned potential proposes how the ions follow a strain or a field, and directions in which it slides are pinned. That can leave one cell's modulus a fifth too high. The moduli are Voigt's averages, an upper bound. Neighbours are counted within 0.4 Å of the sum of their covalent radii but not across four-membered rings, and their means are over the atoms. The mean bond length averages each kind of bond's median. The formation energy is from the elements' crystals and molecules, whose runs had their own cutoff and k-meshes, with no correction. The electrons' responses are plain r²SCAN's. The spectrum is of independent electrons on a finer mesh, with the empty bands raised by HSE06's shift. Tauc's line is fitted where α is 100,000 to 400,000 per cm. The index is at 1550 nm, from that spectrum alone. The index leaves out the defects' absorption, below the Tauc gap or under 0.25 eV in r²SCAN. A nearly gapless cell's index can be a fifth from the others'.", "check_against_measurements": {"summary": "Against measurements on chalcogenide films and glasses, this method's mean error, and its root-mean-square error in a change, were: density 3% low and 4% (32 cases, and 1 with no value); Young's modulus 14% low and 20% (32 cases); index 7% high and 11% (18 cases); dielectric constant κ 4% high and 24% (8 cases, and 2 with no value); Tauc gap 22% low and 29% (27 cases). Over amorphous materials of all sorts, they were 1% high and 2% for 50 bond lengths, and 1% high and 13% for 53 coordination numbers. Between like materials the Tauc gap did no better than predicting no change. There were too few cases to judge dielectric constant κ. No formation energy or thermal conductivity was compared.", "properties": {"density": {"bar": "met", "least_change_taken_as_resolved": "10%"}, "Young's modulus": {"bar": "missed, with an error in a change of 20%, against a bar of 13% and 44% for predicting no change", "least_change_taken_as_resolved": "22%"}, "refractive index": {"bar": "missed, with an error in a change of 11%, against a bar of 3.5% and 22% for predicting no change", "least_change_taken_as_resolved": "13%"}, "mean bond length": {"bar": "missed, with an error in a change of 2.7% among films, against a bar of 2% and 22% for predicting no change", "least_change_taken_as_resolved": "4%"}, "mean coordination number": {"bar": "missed, with an error in a change of 13% (15% among films), against a bar of 10% and 69% for predicting no change", "least_change_taken_as_resolved": "17%"}}, "failed": {"Tauc gap, between like materials": "an error in a change of 29%, against a bar of 9% and 24% for predicting no change"}}, "atoms_in_the_cell": {"S": 31, "Sn": 7, "Te": 62}, "density_g_per_cm3": 4.873, "youngs_modulus_gpa": 15.689, "mean_coordination": 2.24, "mean_bond_length_angstrom": 2.609, "formation_energy_ev_per_atom": 0.05, "refractive_index": 4.019, "tauc_gap_ev": 0.682, "bulk_modulus_gpa": 12.557, "shear_modulus_gpa": 6.073, "hse06_gap_between_levels_at_gamma_ev": 1.083, "failures": ["It gave no response to a field. The electrons didn't reach self-consistency."], "structure_from_the_learned_potential": {"cubic_cell_side_angstrom": 14.668, "positions_angstrom": {"S": [[5.568, 5.295, 12.862], [10.909, 11.829, 2.364], [10.503, 7.623, 14.094], [7.483, 1.871, 14.262], [0.102, 14.664, 8.961], [7.132, 9.38, 13.497], [0.436, 2.819, 13.66], [5.632, 1.107, 2.586], [0.301, 10.113, 14.102], [9.673, 4.719, 1.505], [8.056, 11.094, 14.106], [4.31, 3.783, 12.353], [11.398, 1.432, 14.388], [5.901, 10.237, 2.607], [6.59, 6.829, 1.071], [7.692, 13.156, 1.854], [10.021, 4.312, 12.419], [12.567, 12.723, 5.27], [0.907, 13.92, 14.491], [4.319, 11.277, 14.144], [13.201, 6.128, 11.992], [1.757, 6.505, 13.67], [13.144, 7.383, 3.909], [2.932, 6.383, 0.682], [2.169, 11.553, 2.427], [13.058, 5.561, 7.793], [12.674, 5.283, 0.925], [11.676, 4.446, 8.755], [6.995, 4.053, 10.128], [7.956, 3.682, 6.45], [3.081, 8.276, 1.423]], "Sn": [[14.406, 5.142, 13.916], [2.007, 11.711, 14.662], [9.56, 3.028, 14.443], [5.321, 8.986, 0.532], [5.108, 12.616, 1.958], [4.461, 4.005, 9.805], [8.475, 10.731, 1.917]], "Te": [[4.892, 4.579, 3.805], [12.416, 8.277, 12.786], [2.616, 2.899, 0.143], [14.387, 13.997, 11.251], [9.691, 7.308, 9.974], [9.496, 8.302, 3.322], [14.632, 1.95, 5.794], [8.107, 11.534, 5.64], [6.982, 9.258, 6.846], [13.527, 5.052, 3.185], [0.927, 4.753, 5.937], [5.437, 11.728, 11.083], [3.374, 10.842, 5.472], [5.259, 13.101, 5.173], [9.043, 3.96, 3.754], [13.3, 11.22, 8.784], [12.201, 12.237, 13.692], [3.722, 1.448, 8.894], [14.348, 1.743, 3.029], [8.204, 13.106, 8.199], [10.154, 13.963, 14.342], [10.54, 8.622, 7.423], [0.683, 8.202, 3.287], [0.158, 11.823, 6.509], [1.802, 5.261, 10.187], [14.493, 10.929, 2.896], [7.433, 5.996, 6.787], [4.65, 5.298, 7.211], [12.81, 3.072, 10.481], [5.66, 8.491, 9.84], [11.136, 14.292, 10.466], [0.62, 2.412, 9.235], [10.043, 0.925, 6.325], [11.615, 13.299, 7.519], [7.899, 2.34, 8.781], [11.492, 10.578, 4.313], [4.261, 8.201, 5.924], [3.076, 0.519, 11.757], [2.021, 7.789, 9.153], [6.756, 6.798, 3.446], [2.137, 5.062, 3.485], [0.889, 9.603, 11.737], [10.238, 6.513, 5.543], [1.963, 12.282, 11.297], [10.957, 11.573, 11.038], [9.06, 14.155, 3.826], [6.845, 1.059, 4.715], [2.55, 11.275, 8.14], [8.318, 0.133, 10.861], [5.585, 14.266, 12.362], [8.195, 9.528, 10.459], [4.057, 2.307, 6.107], [2.738, 14.559, 5.469], [13.139, 8.064, 8.405], [1.399, 7.85, 6.334], [2.377, 1.307, 2.524], [11.471, 2.832, 4.843], [4.593, 7.5, 12.301], [5.449, 12.739, 8.512], [13.663, 13.507, 1.246], [6.059, 3.143, 1.332], [8.857, 6.405, 12.782]]}}, "structure_relaxed_by_dft": {"cubic_cell_side_angstrom": 14.915, "positions_angstrom": {"S": [[5.86, 5.188, 13.248], [11.847, 11.256, 2.41], [10.531, 7.298, 14.505], [7.405, 2.065, 14.636], [0.682, 14.741, 8.657], [7.341, 9.695, 13.913], [0.6, 2.87, 13.446], [5.48, 1.199, 2.773], [0.23, 10.279, 14.292], [9.87, 4.724, 1.679], [7.686, 11.685, 14.217], [4.629, 3.741, 12.529], [11.374, 1.244, 0.461], [6.108, 10.533, 2.534], [6.913, 6.894, 1.11], [7.698, 13.717, 1.793], [10.472, 3.986, 12.917], [12.489, 13.096, 5.362], [1.323, 13.808, 14.237], [4.158, 10.751, 14.054], [13.569, 6.389, 12.475], [1.536, 6.783, 14.364], [13.012, 7.709, 2.94], [3.212, 6.408, 0.616], [2.207, 11.822, 2.442], [13.275, 5.887, 8.094], [12.87, 4.657, 0.822], [12.037, 4.694, 9.12], [7.669, 4.369, 10.402], [7.917, 3.969, 6.67], [3.5, 8.055, 1.782]], "Sn": [[14.697, 5.045, 14.204], [2.153, 11.599, 0.065], [9.649, 2.924, 0.064], [5.515, 9.08, 0.621], [5.186, 12.935, 2.035], [5.254, 3.958, 10.1], [8.538, 11.243, 1.674]], "Te": [[4.52, 4.617, 4.116], [12.557, 8.24, 13.611], [2.456, 2.817, 0.131], [14.45, 13.811, 10.401], [10.247, 7.721, 9.958], [9.785, 8.14, 3.525], [14.749, 1.39, 5.896], [8.322, 11.898, 5.229], [7.319, 9.806, 6.915], [13.585, 5.217, 3.074], [0.763, 5.434, 5.831], [5.187, 11.739, 11.253], [3.392, 10.851, 5.388], [5.208, 13.168, 5.113], [9.219, 4.201, 3.964], [13.198, 11.51, 8.856], [12.63, 12.686, 13.81], [4.705, 1.384, 9.176], [14.171, 2.009, 3.211], [8.043, 13.481, 8.474], [10.375, 14.021, 14.723], [10.907, 9.074, 7.573], [0.31, 8.599, 3.165], [0.107, 12.001, 6.742], [1.984, 5.21, 10.846], [14.553, 11.534, 2.592], [7.415, 6.26, 7.139], [4.718, 5.694, 7.939], [13.355, 3.164, 10.644], [5.932, 8.145, 10.394], [11.05, 14.631, 10.7], [0.821, 3.164, 9.378], [10.019, 1.053, 6.37], [11.599, 13.793, 7.579], [8.502, 2.723, 8.868], [11.279, 11.033, 4.689], [5.122, 8.71, 5.734], [3.265, 0.585, 11.435], [1.724, 7.471, 9.263], [7.207, 6.842, 3.441], [1.854, 5.086, 3.363], [0.972, 9.634, 12.036], [10.528, 6.843, 5.845], [1.832, 12.082, 11.094], [11.028, 11.891, 11.179], [9.074, 14.638, 3.694], [6.815, 0.989, 4.785], [2.491, 11.205, 8.083], [8.284, 0.068, 10.821], [5.224, 14.135, 12.746], [8.337, 9.496, 10.812], [3.946, 2.803, 6.268], [2.436, 0.462, 5.613], [13.912, 7.938, 9.374], [0.655, 8.296, 5.893], [1.886, 1.271, 2.356], [11.624, 3.008, 5.166], [4.788, 7.351, 12.821], [5.291, 12.74, 8.684], [14.376, 14.037, 0.852], [6.07, 3.168, 1.491], [9.322, 6.108, 12.802]]}}, "run_times": ["melt and quench on a learned NEP in LAMMPS, and an anneal on PET-MAD-S 1.6, 6 runs (100 atoms): 1,068 to 1,328 s each on 4 vCPUs (AMD EPYC).", "r²SCAN+rVV10 relaxation in VASP, 6 runs (100 atoms): 1,024 to 2,217 s each on 16 vCPUs (AMD EPYC, Intel Xeon).", "a step, with no result, 4 runs: 135 to 4,062 s each on 16 vCPUs (AMD EPYC, Intel Xeon).", "r²SCAN+rVV10 elastic constants in VASP, 6 runs (100 atoms): 1,662 to 2,381 s each on 16 vCPUs (AMD EPYC, Intel Xeon).", "HSE06 levels in VASP, 4 runs (100 atoms): 150 to 346 s each on 16 vCPUs (AMD EPYC).", "r²SCAN optical spectrum in VASP, 4 runs (100 atoms): 559 to 859 s each on 16 vCPUs (AMD EPYC, Intel Xeon)."]}